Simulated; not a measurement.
{"formula": "Sr5Ta4O15", "space_group": "P-3c1", "property": "Bader charges", "method": {"name": "r²SCAN, with Bader's analysis of the density", "program": "our DFT code", "known_error": "In our tests on over 100 crystals, our DFT code's and VASP's mean charges of an element differed by 0.01 e in the median, and by about 0.3 e at most, in perchlorates, where our DFT code's match a calculation with all the electrons."}, "notes": ["Sites are numbered by element in the order of the structure's list, and are given only where an element's atoms differ by 0.05 e or more.", "A Bader charge is not an oxidation state: in a salt it's usually smaller, and in an alloy it also counts how the atoms share the space.", "Our own script averages the atoms' charges, and gives any maximum of the density on a bond between two like atoms of a non-metal or metalloid to those atoms.", "The values leave out spin–orbit coupling.", "The remaining notes are on the crystal's structure and ground state.", "In a wide-gap oxide of Ti, V, Nb, Ta, Mo or W, the gap in r²SCAN is typically 0 to 15% below the measured edge of absorption, by our tests."], "caution": "The crystal's structure or ground state is in some doubt; see the notes after the results.", "structure": {"cell": {"a": 5.661, "c": 23.057}, "sites": [["Sr", "2a", 0, 0, 0.25], ["Sr", "4d", "1/3", "2/3", 0.0281], ["Sr", "4d", "1/3", "2/3", 0.3601], ["Ta", "4c", 0, 0, 0.0921], ["Ta", "4d", "1/3", "2/3", 0.1978], ["O", "6f", 0.4594, 0, 0.25], ["O", "12g", 0.1012, 0.3317, 0.4439], ["O", "12g", 0.1209, 0.3304, 0.6546]], "relaxed_in": "r²SCAN", "starting_structure": "a calculated one from the Materials Project"}, "values": {"mean_charges_e": {"Sr": 1.64, "Ta": 2.96, "O": -1.34}, "charges_of_unlike_sites_e": {"Ta1": 2.92, "Ta2": 3.0, "O1": -1.37, "O2": -1.3, "O3": -1.35}, "mean_basin_volumes_Å3": {"Sr": 16.0, "Ta": 9.2, "O": 13.6}}, "ground_state": {"method": "r²SCAN", "program": "our DFT code", "energy_above_hull_meV_per_atom": 0, "magnetic_order": "none"}, "notes_on_the_results": {"notes": ["The remaining notes are on the crystal's structure and ground state.", "Learned potentials relaxed some other structures of this formula and put them higher, and DFT didn't calculate them, so one may still be lower."]}, "run_times": {"this_property": ["Our DFT code, r²SCAN single point with Bader charges (48 atoms, 98 k-points): 23 s on 16 vCPUs (AMD EPYC)."]}}